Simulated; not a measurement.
{"material": "Pb(001) on BaF₂(111) (fluorite structure)", "family": "metal films on oxides and halides", "design": {"metal": "Pb(001)", "substrate": "BaF2(111)"}, "interface": "Pb(001) on BaF₂(111) (fluorite structure)", "metal_structure": "fcc", "model": "A clean film on a clean face, at 0 K. It is strained to a common cell with at least six of its atoms to a layer, and never to a smaller one or a multiple of that, even where the two lattices match, so it usually meets the face at many different sites. The work of adhesion is the work to part them, or twice the metal's surface energy if that is less. The contact angle follows from it by the Young–Dupré equation.", "method": "r²SCAN+rVV10 with PAW at 450 eV, in the DFT code. The learned potential PET-MAD searched for the face's reconstruction and the film's placing, and DFT relaxed the lowest that it found, with the ceramic's lower half held and the film's outer layers rigid. There is no dipole correction. Each material's crystal and surface energy, and an insulator's band edges, were calculated once beforehand, and aren't among this design's timed runs.", "check_against_measurements": {"summary": "The work of adhesion was compared with published wetting, mostly read at second hand (Harding 1970, Ogino 1973, Li 1992, Gladkikh 2015, and others). Nearly all is of liquid drops, whose works were divided by 0.78, the median ratio of the liquids' measured tensions to the calculated surface energies. On 46 pairs, changes were 0.73 J/m² off, against 0.84 for predicting none, but changes of substrate alone were no better than predicting none, and Fe, Co and Ni on silica came out about 1 J/m² too low. So the least change is supported only for a change of metal. A single contact angle, fitted to all pairs, does better, at 0.60. Pairs that reacted in the laboratory were left out, though some are allowed here, such as Ti on MgO. The angle was not scored, and the height and the barrier are unchecked. Three pairs that were found later, on Y₂O₃ and BaTiO₃, were missed by 0.4 to 0.6 J/m², and leave those figures nearly as they are. Only 16 of the listed crystals were compared, so the rest are unchecked, as are films of Sb, Bi and compounds.", "properties": {"work of adhesion": {"bar": "missed, with an error in a change of 0.73 J/m² where at most 0.45 was allowed, and 73% of signs right where 80% were needed", "least_change_taken_as_resolved": "0.8 J/m²"}}, "failed": {"a work of adhesion's change between two substrates": "an error in a change of 0.68 J/m², against a bar of 0.45 and 0.60 for predicting no change"}}, "known_limit": "The work to part is the strained film's, while the metal's surface energy is the unstrained one. The contact angle, the cap on the work of adhesion and any interface energy therefore mix the two, and may be biased where the strain changes the film's area by over 5%, as it does in this cell. The size of that bias wasn't calculated.", "warnings": ["To fit the cell, the film is strained by over 7% in one direction, far more than a thick film would hold. The work to part is that strained film's, while the metal's surface energy, which sets the contact angle and caps the work of adhesion, is the unstrained one."], "work_of_adhesion_J_per_m2": 0.27, "work_to_part_J_per_m2": 0.27, "work_to_part_before_sides_relax_J_per_m2": 0.27, "work_to_part_by_PET_MAD_J_per_m2": 0.14, "given_back_as_sides_relax_J_per_m2": {"film": 0.0, "ceramic": 0.0}, "contact_angle_degrees": 115, "metal_surface_energy_J_per_m2": 0.47, "ceramic_surface_energy_mean_of_both_faces_J_per_m2": 0.43, "first_layer_above_highest_ceramic_atom_angstrom": 2.98, "first_layer_to_nearest_ceramic_atom": {"Pb–F": {"least_angstrom": 2.94, "mean_angstrom": 3.3, "film_atoms": 10, "film_atoms_near_the_least": 5, "near_means_within_angstrom": 0.35}, "Pb–Ba": {"least_angstrom": 4.27, "mean_angstrom": 4.34, "film_atoms": 10, "film_atoms_near_the_least": 10, "near_means_within_angstrom": 0.35}}, "in_the_top_angstrom_of_a_cell_of_the_bare_face": "1 F and 1 Ba", "area_angstrom2": 131.5, "film_principal_strains": [0.0771, -0.005], "angle_as_laid_between_film_shortest_in_plane_bond_and_face_shortest_repeat_degrees": 0.0, "k_mesh": [4, 2, 1], "electron_barrier_with_HSE06_edges_eV": 3.53, "ceramic_HSE06_gap_on_its_mesh_eV": 8.87, "barrier_range_over_the_middle_atoms_eV": 0.05, "barrier_definition": "The bulk's HSE06 conduction edge, lined up on the electrostatic potential at the slab's middle atoms, less the slab's r²SCAN+rVV10 Fermi level. The range is the span of those atoms' line-ups. That span is between single sites of a thin, relaxed slab, and isn't the mean's error. In 173 test designs the innermost atoms alone moved the mean by at most about 0.25 eV.", "bulk_HSE06_and_r2SCAN_edges_seconds_on_16_CPUs": 5, "structure_relaxed_by_PET_MAD": {"cell_angstrom": [[6.535, 3.773, 0.0], [-8.714, 15.093, 0.0], [0.0, 0.0, 30.064]], "elements": ["F", "F", "F", "F", "F", "F", "F", "F", "Ba", "Ba", "Ba", "Ba", "Ba", "Ba", "Ba", "Ba", "F", "F", "F", "F", "F", "F", "F", "F", "F", "F", "F", "F", "F", "F", "F", "F", "Ba", "Ba", "Ba", "Ba", "Ba", "Ba", "Ba", "Ba", "F", "F", "F", "F", "F", "F", "F", "F", "F", "F", "F", "F", "F", "F", "F", "F", "Ba", "Ba", "Ba", "Ba", "Ba", "Ba", "Ba", "Ba", "F", "F", "F", "F", "F", "F", "F", "F", "Pb", "Pb", "Pb", "Pb", "Pb", "Pb", "Pb", "Pb", "Pb", "Pb", "Pb", "Pb", "Pb", "Pb", "Pb", "Pb", "Pb", "Pb", "Pb", "Pb", "Pb", "Pb", "Pb", "Pb", "Pb", "Pb", "Pb", "Pb", "Pb", "Pb", "Pb", "Pb", "Pb", "Pb", "Pb", "Pb", "Pb", "Pb", "Pb", "Pb"], "positions_angstrom": [[-2.173, 13.835, 5.5], [-6.53, 13.835, 5.5], [0.006, 10.062, 5.5], [-4.351, 10.062, 5.5], [2.184, 6.288, 5.5], [-2.173, 6.288, 5.5], [-4.351, 17.608, 5.5], [0.006, 2.515, 5.5], [-4.355, 12.577, 6.322], [-2.176, 16.35, 6.322], [-2.176, 8.804, 6.322], [0.002, 12.577, 6.322], [0.002, 5.03, 6.322], [2.18, 8.804, 6.322], [-6.533, 16.35, 6.322], [4.359, 5.03, 6.322], [-6.529, 11.32, 7.232], [-4.351, 15.093, 7.232], [-4.351, 7.547, 7.232], [-2.172, 11.32, 7.232], [-2.172, 3.774, 7.232], [0.006, 7.547, 7.232], [-8.708, 15.093, 7.232], [2.184, 3.774, 7.232], [-4.355, 12.578, 8.972], [-2.177, 16.351, 8.972], [-2.177, 8.805, 8.972], [0.002, 12.578, 8.972], [0.002, 5.032, 8.972], [2.18, 8.805, 8.972], [2.18, 1.259, 8.972], [4.358, 5.032, 8.972], [-6.535, 11.319, 9.886], [-4.357, 15.092, 9.886], [-4.357, 7.546, 9.886], [-2.178, 11.319, 9.886], [-2.178, 3.773, 9.886], [0.0, 7.546, 9.886], [0.0, 0.0, 9.886], [2.178, 3.773, 9.886], [-2.17, 13.841, 10.839], [-6.534, 13.836, 10.839], [0.001, 10.066, 10.839], [-4.351, 10.06, 10.841], [2.182, 6.287, 10.839], [-2.17, 6.293, 10.838], [-4.349, 17.61, 10.841], [0.003, 2.52, 10.841], [-6.511, 11.326, 12.584], [-4.358, 15.09, 12.583], [-4.35, 7.538, 12.585], [-2.178, 11.335, 12.584], [-2.182, 3.779, 12.584], [0.025, 7.562, 12.582], [-8.7, 15.11, 12.585], [2.194, 3.769, 12.584], [-2.161, 13.849, 13.461], [-6.539, 13.835, 13.454], [-0.003, 10.069, 13.456], [-4.348, 10.059, 13.459], [2.18, 6.284, 13.455], [-2.156, 6.302, 13.459], [-4.341, 17.613, 13.462], [0.004, 2.528, 13.461], [-4.344, 12.593, 14.417], [-2.17, 16.355, 14.296], [-2.17, 8.817, 14.313], [0.017, 12.574, 14.353], [0.013, 5.035, 14.308], [2.198, 8.814, 14.432], [-6.517, 16.352, 14.403], [4.364, 5.043, 14.366], [-2.484, 18.096, 17.291], [-0.729, 15.066, 17.304], [0.73, 11.94, 17.231], [2.365, 8.838, 17.151], [-4.513, 20.898, 17.211], [0.415, 19.812, 17.173], [2.184, 16.712, 17.163], [4.168, 13.852, 17.267], [6.024, 10.93, 17.312], [-0.996, 22.971, 17.27], [-1.924, 20.534, 19.504], [-0.153, 17.429, 19.592], [1.652, 14.329, 19.526], [3.361, 11.358, 19.408], [5.086, 8.393, 19.376], [-5.096, 18.491, 19.478], [-3.394, 15.541, 19.36], [-1.7, 12.575, 19.459], [0.044, 9.55, 19.571], [1.834, 6.45, 19.581], [-2.641, 18.006, 22.087], [-0.899, 14.987, 22.087], [0.844, 11.968, 22.087], [2.587, 8.95, 22.087], [-4.384, 21.024, 22.087], [0.626, 19.892, 22.087], [2.369, 16.874, 22.087], [4.112, 13.855, 22.087], [5.854, 10.837, 22.087], [-1.116, 22.911, 22.087], [-1.879, 20.458, 24.564], [-0.136, 17.44, 24.564], [1.607, 14.421, 24.564], [3.349, 11.403, 24.564], [5.092, 8.384, 24.564], [-5.146, 18.572, 24.564], [-3.404, 15.553, 24.564], [-1.661, 12.534, 24.564], [0.082, 9.516, 24.564], [1.824, 6.498, 24.564]]}, "structure_relaxed_by_DFT": {"cell_angstrom": [[6.535, 3.773, 0.0], [-8.714, 15.093, 0.0], [0.0, 0.0, 30.064]], "elements": ["F", "F", "F", "F", "F", "F", "F", "F", "Ba", "Ba", "Ba", "Ba", "Ba", "Ba", "Ba", "Ba", "F", "F", "F", "F", "F", "F", "F", "F", "F", "F", "F", "F", "F", "F", "F", "F", "Ba", "Ba", "Ba", "Ba", "Ba", "Ba", "Ba", "Ba", "F", "F", "F", "F", "F", "F", "F", "F", "F", "F", "F", "F", "F", "F", "F", "F", "Ba", "Ba", "Ba", "Ba", "Ba", "Ba", "Ba", "Ba", "F", "F", "F", "F", "F", "F", "F", "F", "Pb", "Pb", "Pb", "Pb", "Pb", "Pb", "Pb", "Pb", "Pb", "Pb", "Pb", "Pb", "Pb", "Pb", "Pb", "Pb", "Pb", "Pb", "Pb", "Pb", "Pb", "Pb", "Pb", "Pb", "Pb", "Pb", "Pb", "Pb", "Pb", "Pb", "Pb", "Pb", "Pb", "Pb", "Pb", "Pb", "Pb", "Pb", "Pb", "Pb"], "positions_angstrom": [[-2.173, 13.835, 5.5], [-6.53, 13.835, 5.5], [0.006, 10.062, 5.5], [-4.351, 10.062, 5.5], [2.184, 6.288, 5.5], [-2.173, 6.288, 5.5], [-4.351, 17.608, 5.5], [0.006, 2.515, 5.5], [-4.355, 12.577, 6.322], [-2.176, 16.35, 6.322], [-2.176, 8.804, 6.322], [0.002, 12.577, 6.322], [0.002, 5.03, 6.322], [2.18, 8.804, 6.322], [-6.533, 16.35, 6.322], [4.359, 5.03, 6.322], [-6.529, 11.32, 7.232], [-4.351, 15.093, 7.232], [-4.351, 7.547, 7.232], [-2.172, 11.32, 7.232], [-2.172, 3.774, 7.232], [0.006, 7.547, 7.232], [-8.708, 15.093, 7.232], [2.184, 3.774, 7.232], [-4.355, 12.578, 8.972], [-2.177, 16.351, 8.972], [-2.177, 8.805, 8.972], [0.002, 12.578, 8.972], [0.002, 5.032, 8.972], [2.18, 8.805, 8.972], [2.18, 1.259, 8.972], [4.358, 5.032, 8.972], [-6.535, 11.319, 9.886], [-4.357, 15.092, 9.886], [-4.357, 7.546, 9.886], [-2.178, 11.319, 9.886], [-2.178, 3.773, 9.886], [0.0, 7.546, 9.886], [0.0, 0.0, 9.886], [2.178, 3.773, 9.886], [-2.176, 13.835, 10.802], [-6.535, 13.833, 10.804], [0.0, 10.061, 10.803], [-4.355, 10.06, 10.803], [2.178, 6.288, 10.803], [-2.176, 6.29, 10.801], [-4.355, 17.607, 10.8], [-0.0, 2.516, 10.801], [-6.526, 11.319, 12.535], [-4.36, 15.084, 12.534], [-4.361, 7.536, 12.538], [-2.179, 11.321, 12.535], [-2.187, 3.772, 12.536], [0.012, 7.55, 12.535], [-8.708, 15.094, 12.531], [2.181, 3.769, 12.531], [-2.173, 13.835, 13.449], [-6.54, 13.83, 13.453], [-0.004, 10.058, 13.452], [-4.358, 10.059, 13.451], [2.175, 6.281, 13.452], [-2.172, 6.289, 13.447], [-4.354, 17.606, 13.446], [0.0, 2.512, 13.447], [-4.349, 12.577, 14.27], [-2.182, 16.345, 14.224], [-2.182, 8.799, 14.223], [0.001, 12.573, 14.253], [-0.004, 5.024, 14.224], [2.188, 8.805, 14.29], [-6.532, 16.352, 14.254], [4.36, 5.024, 14.236], [-2.494, 18.074, 17.29], [-0.749, 15.081, 17.291], [0.754, 11.931, 17.265], [2.408, 8.854, 17.223], [-4.493, 20.931, 17.271], [0.462, 19.814, 17.26], [2.213, 16.756, 17.243], [4.186, 13.876, 17.273], [6.014, 10.92, 17.296], [-1.015, 22.974, 17.28], [-1.918, 20.528, 19.488], [-0.128, 17.443, 19.573], [1.655, 14.349, 19.499], [3.359, 11.356, 19.386], [5.059, 8.392, 19.377], [-5.107, 18.492, 19.459], [-3.425, 15.526, 19.372], [-1.696, 12.588, 19.433], [0.067, 9.547, 19.548], [1.845, 6.473, 19.56], [-2.644, 18.001, 22.024], [-0.902, 14.983, 22.024], [0.841, 11.964, 22.024], [2.584, 8.946, 22.024], [-4.387, 21.02, 22.024], [0.623, 19.888, 22.024], [2.366, 16.869, 22.024], [4.109, 13.851, 22.024], [5.852, 10.832, 22.024], [-1.119, 22.906, 22.024], [-1.882, 20.454, 24.501], [-0.139, 17.435, 24.501], [1.604, 14.417, 24.501], [3.346, 11.398, 24.501], [5.089, 8.38, 24.501], [-5.15, 18.567, 24.501], [-3.407, 15.549, 24.501], [-1.664, 12.53, 24.501], [0.079, 9.512, 24.501], [1.822, 6.493, 24.501]]}, "run_times": ["search of a film's placings with PET-MAD (112 atoms): 56 s on 16 vCPUs (AMD EPYC).", "r²SCAN+rVV10 relaxation of a slab, 5 runs (40 to 112 atoms): 63 to 460 s each on 16 vCPUs (AMD EPYC, Intel Xeon).", "r²SCAN+rVV10 levels of a slab (112 atoms): 175 s on 16 vCPUs (AMD EPYC)."]}